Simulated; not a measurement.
{"material": "amorphous Zn₄₀Si₃₃B₂₇ oxide", "family": "silicate glasses and oxynitrides", "design": {"base": "Zn", "second": "B", "second_percent": 27, "third": "Si", "third_percent": 33, "fourth": null, "fourth_percent": 0, "nitrogen": 0}, "nominal_atomic_percent": {"B": 10.95, "O": 59.43, "Si": 13.39, "Zn": 16.23}, "method": "The learned potential PET-MAD-S 1.6 cooled 6 melts of about 98 atoms (starting temperature 3700 to 4400 K) at 100 to 120 K/ps, with its pressure corrected to DFT's, to 45% of their starting temperature, and then to 300 K in a few ps. r²SCAN+rVV10 then relaxed each glass's atoms and volume at 0 K. Springs kept the hot anions from pairing. So fast a quench leaves more disorder than a real glass has, and the composition may really crystallise or unmix. VASP then calculated the cells in r²SCAN+rVV10 at one k-point, without spin. A cell counts as relaxed if no force is over 0.15 eV/Å. A learned potential proposes how the ions follow a strain or a field, and directions in which it slides are pinned. That can leave one cell's modulus a fifth too high. The moduli are Voigt's averages, an upper bound. Neighbours are counted within 1.32 times the cation's usual distance to its three nearest anions, and their means are over the cations. The mean bond length averages each kind of bond's median. The formation energy is from the elements' crystals and molecules, whose runs had their own cutoff and k-meshes, with no correction. The electrons' responses are plain r²SCAN's. The spectrum is of independent electrons on a finer mesh, with the empty bands raised by HSE06's shift. Tauc's line is fitted where α is 30,000 to 200,000 per cm, and no gap is given where it ends well below the cells' lowest transitions. The index is at 633 nm, from ε∞ in a finite field, with that spectrum's dispersion.", "check_against_measurements": {"summary": "Against measurements on dense films and bulk glasses of oxides and oxynitrides, this method's mean error, and its root-mean-square error in a change, were: density 1% low and 5% (45 cases); Young's modulus 18% low and 21% (29 cases); index 1% high and 3% (34 cases); dielectric constant κ 3% low and 37% (76 cases); Tauc gap 13% low and 23% (31 cases, and 1 with no value). Over amorphous materials of all sorts, they were 1% high and 2% for 50 bond lengths, and 1% high and 13% for 53 coordination numbers. No formation energy or thermal conductivity was compared.", "properties": {"density": {"bar": "met", "least_change_taken_as_resolved": "12%"}, "Young's modulus": {"bar": "missed, with an error in a change of 21% (23% among films), against a bar of 11% and 64% for predicting no change", "least_change_taken_as_resolved": "26%"}, "refractive index": {"bar": "missed, with an error in a change of 4.1% among films, against a bar of 3.5% and 19% for predicting no change", "least_change_taken_as_resolved": "7%"}, "dielectric constant κ": {"bar": "missed, with an error in a change of 37% (45% among films), against a bar of 15% and 90% for predicting no change", "least_change_taken_as_resolved": "57%"}, "Tauc gap": {"bar": "missed, with an error in a change of 23%, against a bar of 9% and 39% for predicting no change", "least_change_taken_as_resolved": "26%"}, "mean bond length": {"bar": "missed, with an error in a change of 2.7% among films, against a bar of 2% and 22% for predicting no change", "least_change_taken_as_resolved": "4%"}, "mean coordination number": {"bar": "missed, with an error in a change of 13% (15% among films), against a bar of 10% and 69% for predicting no change", "least_change_taken_as_resolved": "17%"}}}, "density_g_per_cm3": {"mean": 3.296, "standard_error": 0.046, "cells": 6}, "youngs_modulus_gpa": {"mean": 61.936, "standard_error": 2.779, "cells": 6}, "refractive_index": {"mean": 1.623, "standard_error": 0.011, "cells": 4}, "static_dielectric_constant": {"mean": 6.701, "standard_error": 0.278, "cells": 4}, "tauc_gap_ev": {"mean": 4.535, "standard_error": 0.199, "cells": 4}, "mean_coordination": {"mean": 3.841, "standard_error": 0.025, "cells": 6}, "mean_bond_length_angstrom": {"mean": 1.729, "standard_error": 0.005, "cells": 6}, "formation_energy_ev_per_atom": {"mean": -2.374, "standard_error": 0.008, "cells": 6}, "reuss_lower_bound_on_youngs_modulus_gpa": 55.175, "neighbours": {"B": {"O": {"number": 3.109, "median_distance_angstrom": 1.377}}, "O": {"B": {"number": 0.569, "median_distance_angstrom": 1.377}, "Si": {"number": 0.911, "median_distance_angstrom": 1.626}, "Zn": {"number": 1.143, "median_distance_angstrom": 1.985}}, "Si": {"O": {"number": 4.038, "median_distance_angstrom": 1.626}}, "Zn": {"O": {"number": 4.167, "median_distance_angstrom": 1.985}}}, "spectrum": {"note": "Near and below the gap it includes the defect states that so fast a quench leaves.", "photon_energy_ev": [3.5, 4.0, 4.5, 5.0, 5.5, 6.0, 6.5, 7.0, 7.5], "epsilon_2": [0.0, 0.0, 0.005, 0.08, 0.139, 0.23, 0.364, 0.495, 0.648]}, "notes_on_the_results": {"remarks": ["HSE06's highest filled and lowest empty levels at Γ, which may be a defect's, lie 4.54, 4.50, 4.50, 4.20 eV apart in the cells. It puts the six levels on each side of the gap 1.34 eV further apart, on average, than r²SCAN does.", "Tauc's line is fitted to the cells' mean r²SCAN spectrum of independent electrons, raised by that much, where α is 30,000 to 200,000 cm⁻¹. α first reaches 10,000 cm⁻¹ at 4.95 eV and 100,000 cm⁻¹ at 7.10 eV.", "The cells' own indices are 1.604, 1.651, 1.606, 1.631, and those cells' mean density is 3.270 g/cm³."]}, "run_times": ["melt and quench on the learned potential PET-MAD-S 1.6 (with VASP's single points, to correct its pressure), 6 runs (96 to 101 atoms): 2,962 to 5,077 s each on 16 vCPUs (AMD EPYC).", "r²SCAN+rVV10 relaxation in VASP, 6 runs (96 to 101 atoms): 396 to 2,403 s each on 16 vCPUs (AMD EPYC, Intel Xeon).", "r²SCAN response to a field in VASP, 4 runs (96 to 101 atoms): 776 to 1,784 s each on 16 vCPUs (AMD EPYC, Intel Xeon).", "r²SCAN response to a field in VASP (again, by damped steps, as the Born charges had missed their sum rule) (96 atoms): 1,063 s on 16 vCPUs (Intel Xeon).", "r²SCAN+rVV10 force constants in VASP, 4 runs (96 to 101 atoms): 983 to 1,750 s each on 16 vCPUs (AMD EPYC, Intel Xeon).", "r²SCAN+rVV10 elastic constants in VASP, 6 runs (96 to 101 atoms): 1,711 to 4,990 s each on 16 vCPUs (AMD EPYC, Intel Xeon).", "HSE06 levels in VASP, 4 runs (96 to 101 atoms): 137 to 244 s each on 16 vCPUs (AMD EPYC, Intel Xeon).", "r²SCAN optical spectrum in VASP, 4 runs (96 to 101 atoms): 784 to 1,802 s each on 16 vCPUs (AMD EPYC, Intel Xeon)."]}